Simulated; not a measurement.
{"formula": "Ba6PtAg", "space_group": "P-31c", "property": "orbital make-up of the electronic states", "method": {"name": "r²SCAN, with Löwdin's projections of the states", "program": "our DFT code", "known_error": "In our tests on 61 crystals, our DFT code and VASP agreed within 0.05 eV on a centre and 1 point on a share nine times in ten, but another choice of orbitals often changes a share by 10 to 60% of itself, and typically moves a centre by 0.1 eV, or by 0.3 for an early metal's d and 0.7 for a metal's p."}, "notes": ["Our DFT code projects the states on free atoms' orbitals, made orthogonal by Löwdin's method, and our own script averages over energy, so counts and shares are approximate.", "The values leave out spin–orbit coupling.", "The remaining notes are on the crystal's structure and ground state.", "r²SCAN can give a metal moments that are too large, or that the real one lacks, and can choose the wrong order."], "caution": "Some of these results are doubtful; see the notes after them.", "values": {"filled_shells": null, "shares_at_the_fermi_level_percent": null}, "structure": {"cell": {"a": 8.001, "c": 15.326}, "sites": [["Ba", "12i", 0.0002, 0.3195, 0.6197], ["Pt", "2b", 0, 0, 0], ["Ag", "2c", "1/3", "2/3", 0.25]], "relaxed_in": "r²SCAN", "starting_structure": "a calculated one from the Alexandria database"}, "ground_state": {"method": "r²SCAN", "program": "our DFT code", "energy_above_hull_meV_per_atom": 14, "magnetic_order": "ferromagnetic", "kind_of_order_is_decided_in_this_method": false}, "notes_on_the_results": {"notes": ["A run for this analysis departs from the ground state's: a moment differs by 0.48 μB. So one of the two isn't converged, or they are in different states. For that reason its figures, which follow, don't count as the crystal's values. Filled states per atom, of the shells that this analysis covers, with their centre, and in brackets their mean energies around the 10% and the 90% mark: Ba 5p, 6.0 electrons at −14.60 eV (−14.77 to −14.48); Pt 5d, 9.5 electrons at −3.14 eV (−3.21 to −3.01); Ag 4d, 9.9 electrons at −5.08 eV (−5.12 to −5.04). Energies are from the Fermi level, and states are counted down to −12 eV, or −17 for Ba 5p. A shell may have gaps between its marks, and a little weight in a distant band can pull either one far out.", "A run for this analysis departs from the ground state's: a moment differs by 0.48 μB. So one of the two isn't converged, or they are in different states. For that reason its figures, which follow, don't count as the crystal's values. States at the Fermi level, per eV and per atom of each element: Ba 5d 0.701, Pt 5d 0.038 and Ag 4d 0.017. So the states there are 78% Ba 5d, 1% Pt 5d and 21% in other orbitals. The d shell of Ba is wide enough to take in part of its neighbours' states, so its share can be too high. All the states, of both spins, per eV and atom: 0.678 at the Fermi level. Below it they average 0.920 over 0.3 eV and 0.751 over 1.5 eV, and above it 0.920 and 1.632. Within 1.5 eV of the Fermi level, and averaged over about 0.1 eV, that density is highest (2.56) at +0.75 eV. Unaveraged, it is under 0.002, as in a gap or a very light band, from about −2.39 to −1.49 eV."]}, "run_times": {"this_property": ["Our DFT code, r²SCAN single point with density of states, 4 runs (16 atoms, 500-point k-mesh for the density of states, spin-polarised): from 2.5 min (75 k-points) to 6.3 min (256 k-points) on 16 vCPUs (AMD EPYC), summing to 17 min.", "Of these, the runs added for the analysis of the shells (methods run: r²SCAN) used 2.4 vCPU-hours.", "Of these, the runs added for the analysis of the Fermi level (methods run: r²SCAN) used 2.1 vCPU-hours.", "A calculation may also rest on runs that weren't added for it."]}}